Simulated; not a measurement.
{"formula": "LaMg9Zn2", "space_group": "I4_1/amd", "property": "orbital make-up of the electronic states", "method": {"name": "r²SCAN, with Löwdin's projections of the states", "program": "our DFT code", "known_error": "In our tests on 61 crystals, our DFT code and VASP agreed within 0.05 eV on a centre and 1 point on a share nine times in ten, but another choice of orbitals often changes a share by 10 to 60% of itself, and typically moves a centre by 0.1 eV, or by 0.3 for an early metal's d and 0.7 for a metal's p."}, "notes": ["Our DFT code projects the states on free atoms' orbitals, made orthogonal by Löwdin's method, and our own script averages over energy, so counts and shares are approximate.", "A shell's centre is the mean energy of the middle 80% of its filled states, over all its element's atoms, and its marks are the means around their 10% and 90% points. Its count includes its share of the bonds, so a formally empty shell has one too.", "In our tests against measurement (in arXiv:1505.05245 and arXiv:2007.11150), r²SCAN put the d states of Zn and Cd 1.6 to 3.2 eV too high.", "Energies are from the Fermi level, and states are counted down to −12 eV, or −17 for La 5d and Zn 3d. A shell may have gaps between its marks, so its centre is a mean and needn't be a level. Weight in a distant band can pull a mark far out, and the centre too.", "Densities of states are of both spins, and are converged to about 5%, except beside narrow peaks and in dips. Those at the Fermi level are averaged over about 0.1 eV, so beside a steep edge they take in its tail.", "The d shell of La is wide enough to take in part of the neighbours' states, so its weight in the filled states and at the Fermi level can be too high.", "The f shell of La is empty in the free atom, so its count is mixed in from other states, and its weight in the filled states and at the Fermi level depends much on the projection."], "caution": "Some of these results are doubtful; see the notes after them.", "structure": {"origin_choice": 2, "cell": {"a": 11.898, "c": 7.581}, "sites": [["La", "4a", 0, 0.75, 0.125], ["Mg", "4b", 0, 0.25, 0.375], ["Mg", "32i", 0.1224, 0.051, 0.1856], ["Zn", "8d", 0, 0, 0.5]], "relaxed_in": "r²SCAN", "starting_structure": "a calculated one from the Alexandria database"}, "values": {"filled_shells": {"La 5d": {"electrons_per_atom": 3.0, "centre_eV": -1.35, "lower_mark_eV": -3.6, "upper_mark_eV": -0.2}, "La 4f": {"electrons_per_atom": 0.1, "centre_eV": -0.91, "lower_mark_eV": -2.6, "upper_mark_eV": -0.1}, "Zn 3d": {"electrons_per_atom": 10.0, "centre_eV": -7.53, "lower_mark_eV": -7.6, "upper_mark_eV": -7.5}}, "states_at_the_fermi_level_per_eV_per_atom": 0.39, "mean_states_per_eV_per_atom_in_ranges_from_the_fermi_level": {"−1.5 to 0 eV": 0.44, "−0.3 to 0 eV": 0.34, "0 to 0.3 eV": 0.4, "0 to 1.5 eV": 0.74}, "shares_at_the_fermi_level_percent": {"La 5d": 33, "La 4f": 2, "the rest": 65}, "states_at_the_fermi_level_per_eV_per_atom_of_its_element": {"La 5d": 1.54, "La 4f": 0.11, "Zn 3d": 0.004}}, "ground_state": {"method": "r²SCAN", "program": "our DFT code", "energy_above_hull_meV_per_atom": 15, "magnetic_order": "none"}, "notes_on_the_results": {"notes": ["Within 1.5 eV of the Fermi level the density of states, per eV and atom and averaged over about 0.1 eV, is highest (3.64) at the upper end of that range. Within 1.5 eV of the Fermi level it is lowest (0.32) at −0.25 eV.", "The rest of the states lies in shells that aren't named, such as most elements' outer s, or in no orbital, as between the atoms. At the Fermi level it is so large that the named shells are a poor description. Most metals' empty p shells aren't projected on, so their neighbours' counts and shares take in part of that weight."]}, "run_times": {"this_property": ["Our DFT code, r²SCAN single point with density of states (24 atoms, 6×6×6 k-mesh, 11×11×11 k-mesh for the density of states): 2.0 min on 16 vCPUs (Intel Xeon)."]}}